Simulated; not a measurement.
{"material": "amorphous Zn₀.₆Sc₀.₄O₁.₂ on GaN", "family": "amorphous insulators on GaN and silicon carbide", "design": {"channel": "GaN", "host": "Zn", "guest": "Sc", "share": 0.4, "nitrogen": 0}, "what": "one cell of amorphous Zn₀.₆Sc₀.₄O₁.₂", "formula": "Sc22Zn33O66", "method": "Quenched from the melt with the learned potential PET-MAD, which also gave the vibrations, and relaxed with its cell in r²SCAN (our DFT code). The gap with vibrations is from one snapshot, so its difference from the gap at rest is noisy. A gap is at Γ. It passes over one filled level for every 20 anions, and up to as many empty ones that are spread over fewer than ten atoms. The optical permittivity is from r²SCAN in VASP.", "check_against_measurements": {"summary": "Barriers for holes were compared with 18 photoemission values from three groups, mostly of simple oxides on GaN. A change of insulator within one group's values was 0.63 eV off, against 1.03 eV for predicting no change, but among the metal oxides alone it was hardly better than predicting no change. Barriers for electrons failed the same check (1.6 eV off, no better than no change), and oxynitrides, the interface's own dipole and the other properties are unchecked.", "properties": {"barrier for holes": {"bar": "missed, with an error in a change of 0.63 eV, where 0.5 was allowed and predicting no change gives 1.03", "least_change_taken_as_resolved": "0.65 eV"}}, "failed": {"barrier for electrons": "an error in a change of 1.63 eV, against a bar of 0.50 and 1.60 for predicting no change"}}, "known_limit": "Against 12 measured cases on GaN and SiC, ten of this method's conduction edges were within about 0.8 eV, as often high as low. MgO's was about 3 eV too low, and that of an oxide of Al and Ti 1.5 eV too high. So a change in the barrier for electrons between insulators was no better than predicting none.", "caveats": ["By our own rule, a cell is partly crystallised if its cations' strongest Bragg peak is over half a perfect crystal's. Glassy ones have 0.15 to 0.4 of it, and some lie between.", "The hybrid's gaps of these glasses can miss those of real films by about 2 eV either way. Silica's is 9.9 eV against a measured 8.9 (Afanas'ev and Stesmans, 2000), and MgO's barriers on GaN are 2.3 eV for holes and 0.1 for electrons, against a measured 1.2 and 2.8 (Supardan and colleagues, 2019)."], "quench_ps": 15.6, "partly_crystallised": false, "density_g_cm3": 4.53, "optical_permittivity_zz": 3.936, "gap_ev": {"r2scan": 2.737, "hse06": 3.891, "dielectric_dependent_pbe0": 4.665, "dielectric_dependent_pbe0_with_vibrations": 4.478}, "cations": {"Sc": {"anions_around": 5.591, "median_bond_angstrom": 2.095}, "Zn": {"anions_around": 3.97, "median_bond_angstrom": 1.992}}, "largest_force_left_ev_angstrom": 0.046, "structure_from_learned_potential": {"lattice_angstrom": [[11.592, 0.0, 0.0], [0.0, 11.592, 0.0], [0.0, 0.0, 11.592]], "sites_fractional": [["Sc", 0.9586, 0.3272, 0.172], ["Zn", 0.72, 0.1626, 0.5597], ["O", 0.5782, 0.7827, 0.0637], ["Sc", 0.0027, 0.4199, 0.6969], ["O", 0.7648, 0.8645, 0.1931], ["O", 0.2026, 0.0746, 0.8609], ["O", 0.027, 0.7254, 0.5545], ["Zn", 0.7069, 0.7097, 0.1379], ["Zn", 0.7134, 0.7052, 0.6612], ["O", 0.4102, 0.9989, 0.3014], ["Zn", 0.9152, 0.3188, 0.443], ["O", 0.4104, 0.4729, 0.3073], ["Sc", 0.6668, 0.9253, 0.0325], ["O", 0.8505, 0.4577, 0.2105], ["O", 0.6685, 0.2998, 0.6644], ["O", 0.6444, 0.0633, 0.1525], ["Sc", 0.9982, 0.1487, 0.6603], ["Zn", 0.6948, 0.1874, 0.0468], ["O", 0.4406, 0.6622, 0.8966], ["Zn", 0.95, 0.3017, 0.929], ["O", 0.85, 0.5128, 0.675], ["O", 0.3472, 0.1458, 0.515], ["O", 0.9699, 0.9976, 0.7447], ["O", 0.1389, 0.7964, 0.7681], ["Zn", 0.1254, 0.4826, 0.3675], ["Zn", 0.071, 0.6026, 0.855], ["O", 0.1918, 0.3299, 0.3716], ["O", 0.0618, 0.2586, 0.0497], ["Sc", 0.7044, 0.4571, 0.5888], ["O", 0.9315, 0.6994, 0.837], ["O", 0.5467, 0.5072, 0.0534], ["Sc", 0.1888, 0.7461, 0.1099], ["Sc", 0.2505, 0.2477, 0.2315], ["Zn", 0.7217, 0.4863, 0.3195], ["O", 0.833, 0.9212, 0.962], ["Sc", 0.0105, 0.0867, 0.3885], ["O", 0.5364, 0.4948, 0.5929], ["O", 0.4605, 0.6973, 0.4169], ["Zn", 0.4492, 0.2816, 0.9075], ["Zn", 0.1657, 0.1601, 0.9899], ["O", 0.2605, 0.847, 0.9964], ["O", 0.5503, 0.7848, 0.6456], ["O", 0.079, 0.4841, 0.189], ["Sc", 0.801, 0.9666, 0.7972], ["O", 0.7588, 0.3842, 0.4419], ["Sc", 0.9459, 0.5965, 0.1751], ["O", 0.333, 0.3829, 0.5872], ["Zn", 0.4467, 0.8621, 0.3911], ["O", 0.8904, 0.1674, 0.5268], ["O", 0.6423, 0.9026, 0.8529], ["O", 0.5326, 0.2863, 0.4793], ["O", 0.1386, 0.532, 0.7121], ["Zn", 0.1178, 0.9515, 0.8022], ["Zn", 0.34, 0.6247, 0.3244], ["O", 0.9719, 0.4609, 0.874], ["Sc", 0.9144, 0.6128, 0.4911], ["O", 0.4193, 0.2282, 0.2573], ["O", 0.6586, 0.1118, 0.4037], ["O", 0.9974, 0.458, 0.4901], ["Sc", 0.2196, 0.2657, 0.5305], ["Sc", 0.3345, 0.986, 0.9358], ["Sc", 0.4853, 0.3056, 0.6504], ["Zn", 0.4695, 0.6459, 0.5777], ["O", 0.1727, 0.0964, 0.3036], ["Zn", 0.0959, 0.7752, 0.3855], ["Sc", 0.2573, 0.0229, 0.4486], ["O", 0.3157, 0.8776, 0.5073], ["O", 0.9105, 0.2594, 0.7718], ["Zn", 0.4627, 0.6652, 0.0726], ["O", 0.4961, 0.0217, 0.982], ["O", 0.9494, 0.2285, 0.3051], ["O", 0.1907, 0.6211, 0.9655], ["O", 0.4543, 0.1825, 0.7739], ["O", 0.1044, 0.2874, 0.6549], ["O", 0.6658, 0.6309, 0.8015], ["O", 0.8063, 0.8413, 0.6681], ["O", 0.3278, 0.6628, 0.6755], ["O", 0.0081, 0.7533, 0.1113], ["O", 0.6233, 0.8751, 0.4182], ["Zn", 0.6333, 0.7087, 0.3961], ["Zn", 0.6555, 0.269, 0.3544], ["O", 0.3201, 0.6358, 0.1547], ["Zn", 0.745, 0.2787, 0.8108], ["Zn", 0.4756, 0.1429, 0.4023], ["Zn", 0.2227, 0.4998, 0.0852], ["O", 0.6591, 0.6198, 0.2632], ["O", 0.6729, 0.0435, 0.6689], ["Zn", 0.6595, 0.9078, 0.576], ["Zn", 0.3841, 0.8469, 0.6459], ["O", 0.7375, 0.629, 0.5108], ["O", 0.1165, 0.0939, 0.5287], ["O", 0.4321, 0.4155, 0.808], ["O", 0.2917, 0.0929, 0.0908], ["O", 0.9953, 0.921, 0.3618], ["Zn", 0.6863, 0.9788, 0.2994], ["O", 0.8111, 0.6068, 0.0402], ["Zn", 0.9172, 0.8404, 0.2445], ["Zn", 0.9717, 0.7967, 0.6964], ["Sc", 0.5659, 0.0567, 0.8142], ["Sc", 0.2843, 0.7345, 0.8512], ["O", 0.7057, 0.4239, 0.8991], ["O", 0.5259, 0.253, 0.0455], ["Zn", 0.4411, 0.4252, 0.4544], ["O", 0.9408, 0.6741, 0.3286], ["Sc", 0.468, 0.3887, 0.1699], ["O", 0.7074, 0.13, 0.8855], ["Sc", 0.822, 0.5593, 0.8535], ["Sc", 0.5495, 0.5229, 0.879], ["Zn", 0.5473, 0.7737, 0.8274], ["Sc", 0.7213, 0.4424, 0.0807], ["O", 0.2039, 0.8311, 0.2591], ["O", 0.8255, 0.2931, 0.0545], ["O", 0.194, 0.6276, 0.4155], ["O", 0.3855, 0.8881, 0.8019], ["O", 0.3011, 0.358, 0.1013], ["Sc", 0.4734, 0.1067, 0.1385], ["Zn", 0.9119, 0.7828, 0.9792], ["O", 0.6389, 0.3615, 0.2205], ["Zn", 0.3036, 0.489, 0.7155], ["Zn", 0.2534, 0.9777, 0.2101], ["Zn", 0.1789, 0.6563, 0.5901]]}, "structure_after_r2scan": {"lattice_angstrom": [[11.614, 0.094, 0.14], [0.094, 11.737, 0.089], [0.14, 0.089, 11.304]], "sites_fractional": [["Sc", 0.9601, 0.3285, 0.1826], ["Zn", 0.7184, 0.1728, 0.5674], ["O", 0.579, 0.7818, 0.0672], ["Sc", 0.0138, 0.4166, 0.6964], ["O", 0.7644, 0.8612, 0.1943], ["O", 0.1873, 0.0673, 0.8518], ["O", 0.0267, 0.7248, 0.553], ["Zn", 0.7119, 0.7106, 0.1365], ["Zn", 0.7087, 0.7174, 0.6566], ["O", 0.4029, 0.995, 0.2908], ["Zn", 0.9148, 0.3188, 0.4559], ["O", 0.4037, 0.4658, 0.3069], ["Sc", 0.6656, 0.9241, 0.0345], ["O", 0.8544, 0.4606, 0.2179], ["O", 0.6647, 0.3087, 0.68], ["O", 0.6437, 0.0616, 0.1522], ["Sc", 0.0061, 0.1449, 0.6683], ["Zn", 0.6981, 0.1932, 0.0545], ["O", 0.4519, 0.666, 0.8944], ["Zn", 0.9574, 0.3097, 0.9389], ["O", 0.865, 0.5102, 0.6692], ["O", 0.3454, 0.1353, 0.5114], ["O", 0.9689, 0.9848, 0.7383], ["O", 0.1438, 0.7865, 0.7651], ["Zn", 0.1338, 0.4791, 0.3657], ["Zn", 0.0735, 0.6107, 0.8469], ["O", 0.1861, 0.3213, 0.3607], ["O", 0.0768, 0.2619, 0.0642], ["Sc", 0.7018, 0.4705, 0.6082], ["O", 0.9288, 0.7017, 0.8272], ["O", 0.5499, 0.506, 0.0564], ["Sc", 0.1889, 0.7446, 0.1105], ["Sc", 0.2421, 0.243, 0.2135], ["Zn", 0.7238, 0.4875, 0.3326], ["O", 0.8302, 0.9177, 0.958], ["Sc", 0.0065, 0.0847, 0.3899], ["O", 0.5319, 0.4958, 0.5871], ["O", 0.4628, 0.6975, 0.4092], ["Zn", 0.4135, 0.2956, 0.9321], ["Zn", 0.1523, 0.1546, 0.9795], ["O", 0.2583, 0.8509, 0.9957], ["O", 0.547, 0.7884, 0.6442], ["O", 0.0859, 0.4858, 0.1855], ["Sc", 0.7952, 0.9711, 0.7932], ["O", 0.7578, 0.3852, 0.4577], ["Sc", 0.9504, 0.5954, 0.1737], ["O", 0.3327, 0.3756, 0.5888], ["Zn", 0.4421, 0.8583, 0.379], ["O", 0.8895, 0.1696, 0.5422], ["O", 0.6383, 0.9096, 0.8516], ["O", 0.5332, 0.2818, 0.4888], ["O", 0.1425, 0.5298, 0.7071], ["Zn", 0.1147, 0.9365, 0.8023], ["Zn", 0.343, 0.6208, 0.3247], ["O", 0.9787, 0.4644, 0.877], ["Sc", 0.9181, 0.6058, 0.4977], ["O", 0.4098, 0.2252, 0.256], ["O", 0.659, 0.1115, 0.4065], ["O", 0.0046, 0.4524, 0.4885], ["Sc", 0.2236, 0.2607, 0.5254], ["Sc", 0.3298, 0.9904, 0.9298], ["Sc", 0.484, 0.3091, 0.6646], ["Zn", 0.472, 0.6491, 0.5756], ["O", 0.1663, 0.0946, 0.2944], ["Zn", 0.0939, 0.7755, 0.3876], ["Sc", 0.2556, 0.0199, 0.439], ["O", 0.306, 0.8711, 0.4994], ["O", 0.9196, 0.2578, 0.7835], ["Zn", 0.4695, 0.6624, 0.0768], ["O", 0.4908, 0.0145, 0.9847], ["O", 0.9366, 0.2264, 0.3136], ["O", 0.1934, 0.623, 0.9607], ["O", 0.4419, 0.1904, 0.7955], ["O", 0.1107, 0.2809, 0.6565], ["O", 0.6717, 0.5999, 0.7685], ["O", 0.7968, 0.8508, 0.6586], ["O", 0.33, 0.6622, 0.6754], ["O", 0.0086, 0.7526, 0.1074], ["O", 0.6164, 0.8755, 0.4149], ["Zn", 0.6371, 0.7119, 0.3911], ["Zn", 0.6643, 0.27, 0.3645], ["O", 0.3213, 0.6342, 0.1516], ["Zn", 0.7536, 0.2803, 0.8203], ["Zn", 0.4776, 0.1479, 0.405], ["Zn", 0.2303, 0.4999, 0.0788], ["O", 0.6615, 0.6144, 0.2605], ["O", 0.6609, 0.0515, 0.6692], ["Zn", 0.6508, 0.9203, 0.5717], ["Zn", 0.3798, 0.8489, 0.6379], ["O", 0.7405, 0.6296, 0.5087], ["O", 0.116, 0.0921, 0.5266], ["O", 0.4305, 0.4219, 0.8124], ["O", 0.2874, 0.0981, 0.0808], ["O", 0.9883, 0.9219, 0.3633], ["Zn", 0.6861, 0.9804, 0.2997], ["O", 0.8147, 0.6077, 0.0379], ["Zn", 0.9153, 0.8353, 0.2487], ["Zn", 0.9632, 0.8077, 0.6859], ["Sc", 0.5662, 0.0741, 0.825], ["Sc", 0.2896, 0.733, 0.8507], ["O", 0.7154, 0.4259, 0.906], ["O", 0.5309, 0.249, 0.0465], ["Zn", 0.4462, 0.4231, 0.4562], ["O", 0.9434, 0.6726, 0.3295], ["Sc", 0.4739, 0.3812, 0.1726], ["O", 0.7141, 0.1285, 0.8901], ["Sc", 0.8286, 0.558, 0.8481], ["Sc", 0.5529, 0.5209, 0.8765], ["Zn", 0.5358, 0.7923, 0.8274], ["Sc", 0.7252, 0.4485, 0.087], ["O", 0.1999, 0.8325, 0.2585], ["O", 0.8316, 0.2939, 0.0636], ["O", 0.1949, 0.6239, 0.4145], ["O", 0.3819, 0.8883, 0.7973], ["O", 0.3149, 0.357, 0.0747], ["Sc", 0.4717, 0.1033, 0.1387], ["Zn", 0.9124, 0.7817, 0.9746], ["O", 0.642, 0.362, 0.2277], ["Zn", 0.3065, 0.4899, 0.7122], ["Zn", 0.2476, 0.976, 0.199], ["Zn", 0.1813, 0.6598, 0.5901]]}, "run_times": ["r²SCAN and HSE06 on the channel's crystal in our DFT code (4 atoms): 11 s on 16 vCPUs (Intel Xeon).", "melt, quench and vibrations of the glass with PET-MAD, 6 runs (121 atoms): 1,532 to 2,779 s each on 4 vCPUs (AMD EPYC, Intel Xeon).", "r²SCAN relaxation of the glass in our DFT code, 6 runs (121 atoms): 198 to 556 s each on 16 vCPUs (AMD EPYC, Intel Xeon).", "levels of the glass in our DFT code, once with HSE06 and twice with dielectric-dependent PBE0, 6 runs (121 atoms): 420 to 1,261 s each on 16 vCPUs (AMD EPYC, Intel Xeon).", "melt and quench of the insulator on the channel with PET-MAD, 10 runs (309 atoms): 1,055 to 1,613 s each on 16 vCPUs (AMD EPYC, Intel Xeon).", "r²SCAN relaxation of the stack in our DFT code, 10 runs (399 atoms): 296 to 3,161 s each on 16 vCPUs (AMD EPYC, Intel Xeon)."]}